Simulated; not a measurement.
{"formula": "TmCuSb2", "space_group": "P4/nmm", "property": "Seebeck coefficient against doping and temperature", "of": {"carriers": "holes"}, "method": {"name": "Boltzmann equation at a constant relaxation time, on HSE06's bands without spin–orbit coupling, as our own script fitted them to its levels and r²SCAN's", "program": "Our DFT code and BoltzTraP2 26.3.1", "known_error": "In our tests on five undoped semimetals at 300 K, it had the wrong sign in two, and missed the measured coefficients by 8 to 79 μV/K, while it gave another, Fe₂VAl, a false gap of about 1 eV. In later tests with our DFT code on ScAs and WSi₂, whose bands overlap by over 1 eV, it had the right signs, and missed their small coefficients by up to 7 μV/K. Our only test on a doped crystal whose bands overlap by over 0.1 eV in r²SCAN was Cu₃SbSe₄, which is really a semiconductor, and there it missed measured coefficients by up to 370 μV/K. Those tests were with spin–orbit coupling."}, "notes": ["Each mass is that of one parabolic band with as many holes and the same conductivity or Seebeck coefficient. Those are of the holes alone, and count the undoped crystal's own among them.", "The values without an axis are for grains of all orientations side by side.", "While one sign of carrier conducts, the coefficient depends on how the relaxation time changes with energy, and not on its length. The second set of values has scattering in proportion to the density of states, which in doped crystals missed measurements by more, nearly always falling short, and sometimes had the wrong sign. Among undoped semimetals it had the measured sign in CoSi, NbP, NbAs, TaAs and ScAs, but on r²SCAN's bands not in Fe₂VAl.", "Doping only moves the Fermi level in the static crystal's bands, which is crude at 10²¹ per cm³. Phonon drag and polarons are left out, and whether the crystal can be so doped or so heated isn't calculated.", "The remaining notes are on the crystal's structure and ground state.", "Tm is calculated as trivalent, with its 4f electrons held in the core, so their moment and levels are left out. Its PAW file is pslibrary's, regenerated with an added f projector that was set by agreement with VASP.", "The ground state's values with spin–orbit coupling are our DFT code's without it, plus the changes that VASP finds in r²SCAN, since our DFT code can't add it with our PAW files that hold 4f electrons in the core."], "caution": "Some of these results are doubtful; see the notes after them.", "structure": {"origin_choice": 2, "cell": {"a": 4.23, "c": 9.919}, "sites": [["Tm", "2c", 0.25, 0.25, 0.252], ["Cu", "2a", 0.75, 0.25, 0], ["Sb", "2b", 0.75, 0.25, 0.5], ["Sb", "2c", 0.25, 0.25, 0.8384]], "relaxed_in": "r²SCAN", "starting_structure": "a calculated one from the Materials Project"}, "values": {"seebeck_coefficient_microvolt_per_K": null}, "ground_state": {"method": "r²SCAN", "program": "our DFT code", "energy_above_hull_meV_per_atom": 16, "magnetic_order_without_4f_moments": "none"}, "notes_on_the_results": {"notes": ["The interpolation misses further points by about 25 meV, which is more than our check allows. So the figures are only a guide, and aren't counted as this crystal's values.", "The bands are r²SCAN's, corrected by a fit to HSE06's own levels at 66 k-points. Near the edges the fit misses a point that is left out of it by about 29 meV, on average.", "The bands have an overlap of 0.89 eV, against an overlap of 0.97 eV in r²SCAN. A narrow gap or an overlap can change much with the method, and these results with it. The 4f electrons of Tm are held in the core. That leaves out their moments, which would scatter the carriers, and their levels, which may lie in the gap and trap them.", "Within 0.3 eV of their top, the valence bands have maxima at a point near k = (0.27, 0, 0.22) (8 valleys), at Z (one valley, shared by 2 bands, 0.01 eV lower), at a point near k = (0.07, 0.07, 0) (4 valleys, 0.05 eV lower), at Γ (one valley, 0.05 eV lower) and further off at other points. Here k is in the reciprocal axes of the conventional cell. Near the valence band's top the fit misses one of HSE06's own levels by 36 meV, so a valley there may be only the fit's, and the holes' masses and coefficients may be well off. Near the conduction band's bottom the fit misses one of HSE06's own levels by 31 meV. Valleys with a barrier of under 15 meV between them count as one.", "These bands leave out spin–orbit coupling, which our DFT code can't give with the PAW files that we made to hold 4f in the core. It would change the coefficient wherever it splits or moves a band's edge. In VASP's r²SCAN, the bands have an overlap of 0.94 eV with it, and an overlap of 0.73 eV without.", "BoltzTraP2 interpolated the bands from 675 k-points that symmetry leaves distinct, and misses further points in and around the overlap by about 25 meV.", "If the real crystal has a gap, even HSE06 may leave it too narrow or closed, since the structure was relaxed without one, which can move the bonds that set it.", "The undoped crystal's own electrons and holes change the coefficient by 10 μV/K or more up to 10²¹ per cm³ at 300 K, up to 10²¹ at 600 K and up to 10²¹ at 900 K, and the second set's often at heavier doping and lower temperature too. Those values, of which some even have their sign reversed, hang on the overlap, and on giving electrons and holes the same relaxation time.", "The undoped values hang on the overlap, and the coefficient above all on the assumption that electrons and holes have the same relaxation time.", "No doping that was calculated gives the coefficient the carriers' own sign, so they have no power factor."]}, "run_times": {"this_property": ["Our DFT code, r²SCAN single point with band energies, 7 runs (8 atoms, 294 k-points): from 20 s (bands at 4 k-points) to 33 s (bands at 66 k-points) on 4 vCPUs (Intel Xeon), summing to 3.1 min.", "Our DFT code, r²SCAN single point with band energies, 3 runs (8 atoms, 294 k-points): from 9 s (bands at 150 k-points) to 21 s (bands at 135 k-points) on 16 vCPUs (Intel Xeon), summing to 39 s.", "Gaussian-process model of a hybrid's correction to the bands, 5 runs: 2 s each on 4 vCPUs (AMD EPYC), summing to 10 s.", "Our DFT code, HSE06 single point with band energies, 4 runs (8 atoms, 75 k-points, light settings): from 1.9 min (bands at 18 k-points) to 2.5 min (bands at 12 k-points) on 16 vCPUs, summing to 8.8 min.", "BoltzTraP2, band interpolation and Boltzmann transport (8 atoms, 8 bands, 675 irreducible k-points): 24 s on 4 vCPUs (AMD EPYC).", "BoltzTraP2, band interpolation and search for valleys (8 atoms, 8 bands, 675 irreducible k-points): 23 s on 4 vCPUs (AMD EPYC).", "Together these used 2.8 vCPU-hours."]}}